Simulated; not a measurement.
{"formula": "CoSb3", "space_group": "Im-3", "property": "the optical frequencies, with the atoms that move in each", "method": {"name": "lattice dynamics at Γ, starting from the crystal as relaxed in HSE06", "program": "our DFT code", "run_in": "HSE06", "as_run": ["Our DFT code calculated the vibrations at Γ by perturbation theory in HSE06, for the relaxed crystal. The force constants come from a coarser k-mesh than usual, and are corrected by the change that r²SCAN shows between the two."], "in_general": "The harmonic frequencies at the zone centre of the primitive cell are calculated in the ground state's own method and magnetic order, for a metal or an insulator. They leave out the longitudinal shift, anharmonicity and the rest of the zone, so they can't show that a crystal is stable. Against 15 or more crystals' measurements, r²SCAN's and HSE06's highest frequency was typically 2 or 3% off, more if soft. Our DFT code gives the force constants, or VASP the forces on displaced atoms, from which our own scripts take them. The scripts impose the crystal's symmetry and the acoustic sum rule, and find the modes."}, "notes": ["Our DFT code calculated the vibrations at Γ by perturbation theory in HSE06, for the relaxed crystal. The force constants come from a coarser k-mesh than usual, and are corrected by the change that r²SCAN shows between the two."], "values": {"lowest_optical_vibration_at_Γ_in_cm⁻¹": 85, "highest_vibration_at_Γ_without_the_longitudinal_shift_in_cm⁻¹": 283}, "structure": {"cell": {"a": 9.006}, "sites": [["Co", "8c", 0.25, 0.25, 0.25], ["Sb", "24g", 0, 0.158, 0.3351]], "relaxed_in": "HSE06", "starting_structure": "a measured one from the Crystallography Open Database"}, "notes_on_the_results": {"notes": ["Optical vibrations at Γ in cm⁻¹, each with the element that has the largest share of its kinetic energy: 85 (×3, 98% Sb), 90 (×3, 100% Sb), 115 (×3, 100% Sb), 118 (79% Sb), 124 (×3, 90% Sb), 137 (×2, 79% Sb), 144 (×2, 100% Sb), 152 (×3, 96% Sb), 158 (×3, 100% Sb), 160 (100% Sb), 179 (×3, 100% Sb), 183 (×3, 89% Sb), 187 (100% Sb), 196 (×2, 100% Sb), 255 (×3, 87% Co), 264 (×3, 89% Co), 264 (79% Co), 276 (×2, 79% Co), 283 (×3, 84% Co). In a polar crystal these are the transverse frequencies.", "Each element's frequency in cm⁻¹, if one of its atoms moved in every primitive cell, all in step, with the other atoms held, as a root mean square over sites and directions: Co 252 and Sb 150. The root mean square of all the frequencies at Γ, with the three acoustic ones as zero, is 181 cm⁻¹."]}, "run_times": {"this_calculation": ["Our DFT code, HSE06 DFPT Γ-point phonons with their ground state (16 atoms, 3×3×3 k-mesh): 15 min on 32 vCPUs (Intel Xeon).", "Our DFT code, r²SCAN DFPT Γ-point phonons with their ground state, 2 runs (16 atoms): 3.4 min (3×3×3 k-mesh) and 8.7 min (5×5×5 k-mesh) on 16 vCPUs.", "Together these used 11 vCPU-hours."]}}